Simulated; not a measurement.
{"formula": "AgGaOS", "space_group": "P2_1/c", "property": "spin–orbit splittings at the band edges", "method": {"name": "r²SCAN with spin–orbit coupling", "program": "dft", "known_error": "In our tests on 11 semiconductors with no atom heavier than tellurium, r²SCAN's split-off energies were typically 5% under the measured ones (in Carrier and Wei, arXiv:cond-mat/0403409), while its gaps are usually too narrow, and its spin splittings have had only one test against measurement (Sakano et al., arXiv:1205.3005)."}, "notes": ["The bands, and so the gap, were made self-consistent with spin–orbit coupling, with no atom moved.", "The crystal has an inversion, which with time reversal keeps every level twofold, so no band's spins are split.", "Coordinates of k are in the reciprocal axes of the conventional cell.", "The remaining notes are on the crystal's structure and ground state.", "r²SCAN puts Cu's and Ag's filled d levels too high, so such a compound's gap is typically 0.6 to 1.1 eV too narrow, and can close."], "caution": "The crystal's structure or ground state is in some doubt; see the notes after the results.", "structure": {"cell": {"a": 9.218, "b": 5.508, "c": 5.834, "beta": 98.09}, "sites": [["Ag", "4e", 0.0398, 0.2183, 0.3365], ["Ga", "4e", 0.3992, 0.0887, 0.3128], ["O", "4e", 0.4578, 0.1626, 0.6294], ["S", "4e", 0.1906, 0.5384, 0.6181]], "relaxed_in": "r²SCAN", "starting_structure": "a calculated one from the Open Quantum Materials Database"}, "values": {"r²SCAN_gap_without_the_coupling_eV": 1.26, "r²SCAN_gap_with_the_coupling_eV": 1.25, "valence_top_at": "near k = (0.42, 0.33, −0.33)", "conduction_bottom_at": "Γ", "valence_spin_splitting_meV": 0, "valence_spin_splitting_coefficient_α_eV_Å": 0, "conduction_spin_splitting_meV": 0, "conduction_spin_splitting_coefficient_α_eV_Å": 0}, "ground_state": {"method": "r²SCAN", "program": "dft", "energy_above_hull_meV_per_atom": 103, "magnetic_order": "none"}, "notes_on_the_results": {"notes": ["Without the coupling, neither edge is a threefold level that lies clear of the other bands, so no split-off energy is given.", "The remaining notes are on the crystal's structure and ground state.", "The crystal's relaxation began in space group P2_1 with 16 atoms in the primitive cell, and ended within 0.03 Å of the higher symmetry of space group P2_1/c.", "Started from a learned potential's guess instead, DFT relaxes the crystal into another form, with space group P2_1/c and 18.66 Å³ per atom, which is 7 meV per atom lower, and which the energy above the hull doesn't count."]}, "run_times": {"this_property": ["r²SCAN+SOC single point with band energies (16 atoms, 36 k-points, with a search for the band edges over many further k-points): 23 s on 16 vCPUs (AMD EPYC)."]}}